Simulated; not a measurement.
{"formula": "Sc2Pt4Ga3", "space_group": "C2/m", "property": "orbital make-up of the electronic states", "method": {"name": "r²SCAN, with Löwdin's projections of the states", "program": "our DFT code", "known_error": "In our tests on 61 crystals, our DFT code and VASP agreed within 0.05 eV on a centre and 1 point on a share nine times in ten, but another choice of orbitals often changes a share by 10 to 60% of itself, and typically moves a centre by 0.1 eV, or by 0.3 for an early metal's d and 0.7 for a metal's p."}, "notes": ["Our DFT code projects the states on free atoms' orbitals, made orthogonal by Löwdin's method, and our own script averages over energy, so counts and shares are approximate.", "A shell's centre is the mean energy of the middle 80% of its filled states, over all its element's atoms, and its marks are the means around their 10% and 90% points. Its count includes its share of the bonds, so a formally empty shell has one too.", "Energies are from the Fermi level, and states are counted down to −12 eV, or −17 for Sc 3d, Ga 4s and Ga 4p. A shell may have gaps between its marks, so its centre is a mean and needn't be a level. Weight in a distant band can pull a mark far out, and the centre too.", "Densities of states are of both spins, and are converged to about 5%, except beside narrow peaks and in dips. Those at the Fermi level are averaged over about 0.1 eV, so beside a steep edge they take in its tail.", "The rest of the states lies in shells that aren't named, such as most elements' outer s, or in no orbital, as between the atoms. Most metals' empty p shells aren't projected on, so their neighbours' counts and shares take in part of that weight.", "The d shell of Sc is wide enough to take in part of the neighbours' states, so its weight in the filled states and at the Fermi level can be too high.", "These states are calculated without spin–orbit coupling, which would split Pt 5d."], "structure": {"cell": {"a": 8.124, "b": 4.373, "c": 8.816, "beta": 103.19}, "sites": [["Sc", "4i", 0.429, 0, 0.2143], ["Pt", "4i", 0.1272, 0, 0.3043], ["Pt", "4i", 0.2757, 0, 0.8956], ["Ga", "2a", 0, 0, 0], ["Ga", "4i", 0.1849, 0, 0.5912]], "relaxed_in": "r²SCAN", "starting_structure": "a calculated one from the Alexandria database"}, "values": {"filled_shells": {"Sc 3d": {"electrons_per_atom": 1.8, "centre_eV": -3.07, "lower_mark_eV": -6.4, "upper_mark_eV": -0.4}, "Pt 5d": {"electrons_per_atom": 9.0, "centre_eV": -3.89, "lower_mark_eV": -5.6, "upper_mark_eV": -2.2}, "Ga 4s": {"electrons_per_atom": 1.2, "centre_eV": -7.11, "lower_mark_eV": -9.4, "upper_mark_eV": -1.8}, "Ga 4p": {"electrons_per_atom": 2.3, "centre_eV": -3.81, "lower_mark_eV": -7.2, "upper_mark_eV": -0.7}}, "states_at_the_fermi_level_per_eV_per_atom": 0.26, "mean_states_per_eV_per_atom_in_ranges_from_the_fermi_level": {"−1.5 to 0 eV": 0.39, "−0.3 to 0 eV": 0.32, "0 to 0.3 eV": 0.24, "0 to 1.5 eV": 0.41}, "shares_at_the_fermi_level_percent": {"Sc 3d": 30, "Ga 4p": 30, "Pt 5d": 23, "Ga 4s": 5, "the rest": 13}, "states_at_the_fermi_level_per_eV_per_atom_of_its_element": {"Sc 3d": 0.34, "Pt 5d": 0.13, "Ga 4s": 0.037, "Ga 4p": 0.23}}, "ground_state": {"method": "r²SCAN", "program": "our DFT code", "energy_above_hull_meV_per_atom": 96, "magnetic_order": "none"}, "notes_on_the_results": {"notes": ["Within 1.5 eV of the Fermi level the density of states, per eV and atom and averaged over about 0.1 eV, is highest (0.60) at +1.30 eV. Within 1.5 eV of the Fermi level it is lowest (0.23) at +0.15 eV."]}, "run_times": {"this_property": ["Our DFT code, r²SCAN single point with density of states (9 atoms, 324 k-points, 2,312-point k-mesh for the density of states): 1.8 min on 16 vCPUs (Intel Xeon)."]}}